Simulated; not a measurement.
{"formula": "Ga3AlP4", "space_group": "P-43m", "property": "a dopant's or impurity's charge states, levels and formation energy", "of": {"defect": "Pt on Al's site"}, "series": ["Guests on Al's site in Ga3AlP4 (P-43m)", "Pt on Al's site in different crystals"], "results": {"r²SCAN": {"method": {"name": "r²SCAN supercell at one k-point, searched from several starting structures in PBEsol, corrected for its size, and set against HSE06's band edges, with the energies of the states that are stable or nearly so from a larger supercell of 96 atoms", "program": "VASP 6.6.1 for the supercells and the alignment of the band edges, and our DFT code for the host's permittivities, gap in HSE06 and competing phases, with our own scripts for the search, the relaxations and the size correction", "known_error": "As it's run here, against 33 measured levels of 4d and 5d metals on a site (21 in Si or Ge), this method was 0.18 eV off on average, or 14% of the gap (35% at worst), and mostly too high, where guessing mid-gap is 26% off. Any that it didn't find in the gap (5) count as at its edge. That passed our mark. The tests of the method as it's run here weren't blind: the calculation, and our rules for which values count, were refined after results on those cases had been seen, though nothing was fitted to them. Formation energies were checked only for 8 interstitial 3d metals in Si, and were 0.43 eV (16%) from measured ones on average, and mostly too low.", "formation_energies": "They are VASP's, all lowered by 0.01 eV, which is our DFT code's difference from it on single points at a charge of −1, each with its own elements. That is because VASP's PAW files here are lighter."}, "values": {"host_band_gap_in_HSE06_eV": 2.29, "stable_charges": [2, 1, 0, -1, -2, -3], "transition_levels": [{"charges": "+2/+1", "above_valence_band_eV": 0.07, "below_conduction_band_eV": 2.21}, {"charges": "+1/0", "above_valence_band_eV": 0.83, "below_conduction_band_eV": 1.46}, {"charges": "0/-1", "above_valence_band_eV": 0.98, "below_conduction_band_eV": 1.3}, {"charges": "-1/-2", "above_valence_band_eV": 1.66, "below_conduction_band_eV": 0.63}, {"charges": "-2/-3", "above_valence_band_eV": 2.17, "below_conduction_band_eV": 0.11}], "formation_energy_with_fermi_level_at_valence_band_top_eV": {"+3": 2.41, "+2": 1.87, "+1": 1.95, "0": 2.78, "-1": 3.76, "-2": 5.41, "-3": 7.59}, "formation_energy_with_fermi_level_in_mid_gap_eV": 2.61, "growth_for_these_energies": {"favours_the_defect": "most", "chemical_potentials_from_elements_at_0_K_eV": {"Pt": -1.29, "Al": -0.95}, "in_equilibrium_with": ["solid AlP from the Materials Project", "solid PtP₂ from the Materials Project", "solid Pt₂Al₃ from the Materials Project"]}, "unpaired_electrons": {"+2": 1, "+1": null, "0": null, "-1": null, "-2": 1, "-3": 0}, "capture_of_a_carrier": {"charge_before": 0, "captures": "electron", "zero_phonon_line_eV": 1.3, "relaxation_energy_eV": 0.19, "mean_phonon_energy_meV": 28, "huang_rhys_factor": 7.0, "classical_barrier_to_nonradiative_capture_eV": 1.58, "emission_peak_if_radiative_eV": 1.11, "emission_width_at_300_K_eV": 0.25}}, "bader_charges": {"method": "Bader's partition of r²SCAN's density in our DFT code, on VASP's structures and spins, in units of e. They are usually much smaller than formal charges.", "by_the_cell's_charge": {"+2": {"guest": -0.24, "atom_that_it_replaces": 2.21, "nearest_neighbours": [{"element": "P", "count": 4, "mean_charge": -0.48, "in_the_perfect_crystal": -1.24}]}, "+1": {"guest": -0.25, "atom_that_it_replaces": 2.21, "nearest_neighbours": [{"element": "P", "count": 4, "mean_charge": -0.54, "in_the_perfect_crystal": -1.24}]}, "0": {"guest": -0.26, "atom_that_it_replaces": 2.21, "nearest_neighbours": [{"element": "P", "count": 4, "mean_charge": -0.61, "in_the_perfect_crystal": -1.24}]}, "−1": {"guest": -0.34, "atom_that_it_replaces": 2.21, "nearest_neighbours": [{"element": "P", "count": 4, "mean_charge": -0.65, "in_the_perfect_crystal": -1.24}]}, "−2": {"guest": -0.42, "atom_that_it_replaces": 2.21, "nearest_neighbours": [{"element": "P", "count": 4, "mean_charge": -0.69, "in_the_perfect_crystal": -1.24}]}, "−3": {"guest": -0.55, "atom_that_it_replaces": 2.21, "nearest_neighbours": [{"element": "P", "count": 4, "mean_charge": -0.7, "in_the_perfect_crystal": -1.24}]}}}, "second_code": {"method": "Our DFT code repeated the stable states in r²SCAN as single points on VASP's structures and spins, with its own PAW files and its own energies of the elements. It then searched each for a lower electronic state, with the spin free and the atoms held. The structures, the band edges, any change in a larger supercell and any hydrogen-like estimate are taken from the first calculation, so those aren't checked.", "levels_above_valence_band": {"(+2/+1)": {"VASP_eV": 0.07, "dft_eV": 0.08, "difference_as_percent_of_the_gap": 0.2}, "(+1/0)": {"VASP_eV": 0.83, "dft_eV": 0.83, "difference_as_percent_of_the_gap": 0.2}, "(0/−1)": {"VASP_eV": 0.98, "dft_eV": 0.98, "difference_as_percent_of_the_gap": -0.1}, "(−1/−2)": {"VASP_eV": 1.66, "dft_eV": 1.65, "difference_as_percent_of_the_gap": -0.2}, "(−2/−3)": {"VASP_eV": 2.17, "dft_eV": 2.16, "difference_as_percent_of_the_gap": -0.5}}, "formation_energy_from_the_elements_in_mid_gap": {"VASP_eV": 2.28, "dft_eV": 2.27, "difference_as_percent": -0.3}, "search_by_charge": {"+2": "It found no state more than 0.05 eV lower.", "+1": "It found no state more than 0.05 eV lower.", "0": "It found no state more than 0.05 eV lower.", "−1": "It found no state more than 0.05 eV lower.", "−2": "It found no state more than 0.05 eV lower.", "−3": "It found no state more than 0.05 eV lower."}}, "g0w0": {"method": "Our DFT code ran G₀W₀ from r²SCAN, without spin–orbit coupling, on the host's own cell, with a k-mesh of 3×3×3, and on the defect's closed shells, with the supercell's 48 sites and one k-point. A closed shell's quasiparticle gives the level with the atoms held, and our own code corrects that for the cell's size, taking its charge as a point. VASP's energy of the relaxation that follows is added where an electron leaves, and subtracted where one arrives. A level that takes several electrons at once is the mean of its steps. These levels weren't converged in the cell's size or checked against measurements, and a d or f level can depend strongly on the functional from which G₀W₀ starts.", "host's_gap_eV": 2.5, "levels": {"(+2/+1)": {"r²SCAN's_level_as_percent_of_HSE06's_gap": 3, "doubt": "Our DFT code warned of this quasiparticle, or it mixes several of r²SCAN's orbitals.", "G₀W₀'s_level_above_its_valence_band_eV": 0.17, "as_percent_of_its_gap": 7, "steps": [{"from_charge": 1, "to_charge": 2, "G₀W₀'s_level_with_the_atoms_held_eV": -0.18, "r²SCAN's_relaxation_energy_eV": 0.18, "change_in_a_larger_supercell_eV": 0.17}]}, "(+1/0)": {"r²SCAN's_level_as_percent_of_HSE06's_gap": 36, "G₀W₀'s_level_above_its_valence_band_eV": 0.86, "as_percent_of_its_gap": 34, "steps": [{"from_charge": 1, "to_charge": 0, "G₀W₀'s_level_with_the_atoms_held_eV": 0.6, "r²SCAN's_relaxation_energy_eV": 0.13, "change_in_a_larger_supercell_eV": 0.39}]}, "(0/−1)": {"r²SCAN's_level_as_percent_of_HSE06's_gap": 43, "G₀W₀'s_level_above_its_valence_band_eV": 1.04, "as_percent_of_its_gap": 42, "steps": [{"from_charge": -1, "to_charge": 0, "G₀W₀'s_level_with_the_atoms_held_eV": 0.86, "r²SCAN's_relaxation_energy_eV": 0.22, "change_in_a_larger_supercell_eV": -0.05}]}, "(−1/−2)": {"r²SCAN's_level_as_percent_of_HSE06's_gap": 72, "G₀W₀'s_level_above_its_valence_band_eV": 1.8, "as_percent_of_its_gap": 72, "steps": [{"from_charge": -1, "to_charge": -2, "G₀W₀'s_level_with_the_atoms_held_eV": 2.03, "r²SCAN's_relaxation_energy_eV": 0.2, "change_in_a_larger_supercell_eV": -0.03}]}, "(−2/−3)": {"r²SCAN's_level_as_percent_of_HSE06's_gap": 95, "G₀W₀'s_level_above_its_valence_band_eV": 2.35, "as_percent_of_its_gap": 94, "steps": [{"from_charge": -3, "to_charge": -2, "G₀W₀'s_level_with_the_atoms_held_eV": 2.19, "r²SCAN's_relaxation_energy_eV": 0.15, "change_in_a_larger_supercell_eV": 0.01}]}}}}, "HSE06": {"method": {"name": "HSE06 supercell at one k-point, with the atoms relaxed from where r²SCAN left them after a search in PBEsol, and corrected for its size, with r²SCAN's changes of energy in a larger supercell of 96 atoms", "program": "Our DFT code, after the semilocal runs in VASP 6.6.1, with our own scripts for the search, the relaxations and the size correction", "known_error": "As it's run here, against 33 measured levels of 4d and 5d metals on a site (21 in Si or Ge), this method was 0.12 eV off on average, or 10% of the gap (32% at worst), and mostly too high, where guessing mid-gap is 26% off. Any that it didn't find in the gap (6) count as at its edge. That passed our mark. The tests of the method as it's run here weren't blind: the calculation, and our rules for which values count, were refined after results on those cases had been seen, though nothing was fitted to them."}, "values": {"host_band_gap_eV": 2.29, "stable_charges": [1, 0, -1, -2, -3], "transition_levels": [{"charges": "+1/0", "above_valence_band_eV": 0.75, "below_conduction_band_eV": 1.54}, {"charges": "0/-1", "above_valence_band_eV": 0.91, "below_conduction_band_eV": 1.38}, {"charges": "-1/-2", "above_valence_band_eV": 1.68, "below_conduction_band_eV": 0.61}, {"charges": "-2/-3", "above_valence_band_eV": 2.21, "below_conduction_band_eV": 0.08}], "capture_of_a_carrier": {"charge_before": 0, "captures": "electron", "zero_phonon_line_eV": 1.38, "relaxation_energy_eV": 0.21, "mean_phonon_energy_meV": 30, "huang_rhys_factor": 7.1, "classical_barrier_to_nonradiative_capture_eV": 1.62, "emission_peak_if_radiative_eV": 1.17, "emission_width_at_300_K_eV": 0.26}}}, "DD-RSH-CAM": {"method": {"name": "DD-RSH-CAM supercell at one k-point, with the atoms relaxed from where r²SCAN left them after a search in PBEsol, and corrected for its size, with r²SCAN's changes of energy in a larger supercell of 96 atoms", "program": "Our DFT code, after the semilocal runs in VASP 6.6.1, with our own scripts for the search, the relaxations and the size correction", "known_error": "As it's run here, against 31 measured levels of 4d and 5d metals on a site (21 in Si or Ge), this method was 0.17 eV off on average, or 13% of the gap (32% at worst), and mostly too high, where guessing mid-gap is 25% off. Any that it didn't find in the gap (6) count as at its edge. That passed our mark. It gave no value for 2 more. The tests of the method as it's run here weren't blind: the calculation, and our rules for which values count, were refined after results on those cases had been seen, though nothing was fitted to them."}, "values": {"host_band_gap_eV": 2.37, "stable_charges": [1, 0, -1, -2, -3], "transition_levels": [{"charges": "+1/0", "above_valence_band_eV": 0.83, "below_conduction_band_eV": 1.55}, {"charges": "0/-1", "above_valence_band_eV": 1.0, "below_conduction_band_eV": 1.38}, {"charges": "-1/-2", "above_valence_band_eV": 1.75, "below_conduction_band_eV": 0.62}, {"charges": "-2/-3", "above_valence_band_eV": 2.3, "below_conduction_band_eV": 0.07}], "capture_of_a_carrier": {"charge_before": 0, "captures": "electron", "zero_phonon_line_eV": 1.38, "relaxation_energy_eV": 0.21, "mean_phonon_energy_meV": 30, "huang_rhys_factor": 7.1, "classical_barrier_to_nonradiative_capture_eV": 1.57, "emission_peak_if_radiative_eV": 1.16, "emission_width_at_300_K_eV": 0.26}}}}, "agreement": "The functionals r²SCAN, HSE06 and DD-RSH-CAM agree that this defect can turn positive (a donor level) or negative (an acceptor level), but not on its charges: in r²SCAN it is stable at a charge of +2, +1, 0, −1, −2 and −3; in HSE06 and DD-RSH-CAM at +1, 0, −1, −2 and −3. A level counts here however deep it is, and needn't dope the crystal. Of the levels that can be compared, (+1/0) differs most: r²SCAN, HSE06 and DD-RSH-CAM put it 36%, 33% and 35% of the way up their gaps, and differ by 3% of the gap. These results aren't independent: the hybrids start from r²SCAN's structures and spins, or from each other's, and try no other charge, and r²SCAN takes HSE06's band edges.", "formation_energy_from_the_elements_in_mid_gap": {"about": "The guest comes from its element at 0 K, and any atom that it replaces returns to its own, so no compound limits their chemical potentials. The Fermi level is in the middle of HSE06's gap, and each method has its own lowest charge there. The elements have r²SCAN's structures and magnetic orders in each method, but for weak moments and moves worth under 0.05 eV, and any change that r²SCAN found in a larger supercell is added in each. Unless it's noted otherwise, the r²SCAN and rev-vdW-DF2 values are VASP's, shifted by our DFT code's difference from it on single points in r²SCAN. The HSE06 value comes from the same code and supercells as its levels, with no dispersion forces. The rev-vdW-DF2 value comes from single points in VASP on r²SCAN's structures and spins, at each charge within 0.5 eV of the lowest in r²SCAN. HSE06's and rev-vdW-DF2's formation energies haven't been checked against measurements. HSE06's value rests on elemental Pt, and a hybrid is poorly suited to a metal with partly filled d bands.", "r²SCAN": {"program": "VASP, shifted towards our DFT code", "charge": -1, "energy_eV": 2.27}, "HSE06": {"program": "our DFT code", "charge": -1, "energy_eV": 2.18, "by_charge_with_fermi_level_at_valence_band_top_eV": {"+1": 1.66, "0": 2.41, "−1": 3.32, "−2": 5.0, "−3": 7.21}}, "rev-vdW-DF2": {"program": "VASP, shifted towards our DFT code", "charge": -1, "energy_eV": 2.14}, "agreement": {"on_the_sign": "they agree", "spread_eV": 0.13, "spread_as_percent_of_the_mean_size": 6}}, "explaining_quantities": {"about": "These are for the first supercell, and the charges that came out stable, except those whose energy is only an estimate. Each functional relaxes from the last one's structure, and stops once it's predicted to gain under 8 meV more (16 in r²SCAN, after its first step), so distances may be a few hundredths of an Å off its own minimum, or still the last one's. One k-point can split bonds that should be equal, by as much as 6% for a soft centre in a narrow gap, and so a splitting of that size doesn't show a real distortion. A guest's move off its site may be false too. Orbitals are Kohn–Sham ones at the supercell's one k-point, which misses the band edges, and count from that functional's own valence-band top with no correction for the cell's charge, so they aren't transition levels. The nearest atoms needn't all be bonded.", "host_band_edges_on_r²SCAN's_structure_with_the_mean_potentials_aligned": {"r²SCAN": {"valence_band_top_eV": 0.0, "conduction_band_bottom_eV": 1.89}, "HSE06": {"valence_band_top_eV": -0.26, "conduction_band_bottom_eV": 2.03}}, "host_static_permittivity_in_r²SCAN_principal_values": [10.9, 10.9, 10.9], "r²SCAN": {"moments_and_shares": "within VASP's atomic spheres", "nearest_atoms_of_the_replaced_atom_Å": {"P": [2.36, 2.36, 2.36, 2.36]}, "by_charge": {"+2": {"nearest_atoms_Å": {"P": [2.32, 2.32, 2.32, 2.32]}, "guest_off_its_site_Å": 0.06, "largest_move_of_a_host_atom_Å": 0.1, "the_cell's_moment_μB": 1, "moment_on_the_guest_μB": 0.24, "highest_filled_orbital": {"eV": -0.23, "percent_on_the_guest": 30}, "lowest_empty_orbital": {"eV": 0.13, "percent_on_the_guest": 37}}, "+1": {"is_settled": false, "nearest_atoms_Å": {"P": [2.3, 2.31, 2.34, 2.34]}, "guest_off_its_site_Å": 0.19, "largest_move_of_a_host_atom_Å": 0.18, "the_cell's_moment_μB": 0, "highest_filled_orbital": {"eV": -0.04, "percent_on_the_guest": 33}, "lowest_empty_orbital": {"eV": 0.38, "percent_on_the_guest": 40}}, "0": {"is_settled": false, "nearest_atoms_Å": {"P": [2.31, 2.31, 2.36, 2.36]}, "guest_off_its_site_Å": 0.17, "largest_move_of_a_host_atom_Å": 0.18, "the_cell's_moment_μB": 1, "moment_on_the_guest_μB": 0.3, "highest_filled_orbital": {"eV": 0.24, "percent_on_the_guest": 39}, "lowest_empty_orbital": {"eV": 0.75, "percent_on_the_guest": 42}}, "-1": {"is_settled": false, "nearest_atoms_Å": {"P": [2.32, 2.32, 2.33, 2.33]}, "guest_off_its_site_Å": 0.01, "largest_move_of_a_host_atom_Å": 0.19, "the_cell's_moment_μB": 0, "highest_filled_orbital": {"eV": 0.53, "percent_on_the_guest": 44}, "lowest_empty_orbital": {"eV": 1.14, "percent_on_the_guest": 45}}, "-2": {"nearest_atoms_Å": {"P": [2.32, 2.32, 2.33, 2.33]}, "guest_off_its_site_Å": 0.02, "largest_move_of_a_host_atom_Å": 0.11, "the_cell's_moment_μB": 1, "moment_on_the_guest_μB": 0.33, "highest_filled_orbital": {"eV": 0.95, "percent_on_the_guest": 45}, "lowest_empty_orbital": {"eV": 1.38, "percent_on_the_guest": 49}}, "-3": {"nearest_atoms_Å": {"P": [2.31, 2.31, 2.31, 2.31]}, "guest_off_its_site_Å": 0.02, "largest_move_of_a_host_atom_Å": 0.1, "the_cell's_moment_μB": 0, "highest_filled_orbital": {"eV": 1.2, "percent_on_the_guest": 50}, "lowest_empty_orbital": {"eV": 2.31, "percent_on_the_guest": 6}}}}, "HSE06": {"moments_and_shares": "Hirshfeld's and Voronoi's, in our DFT code", "nearest_atoms_of_the_replaced_atom_Å": {"P": [2.36, 2.36, 2.36, 2.36]}, "by_charge": {"+1": {"nearest_atoms_Å": {"P": [2.3, 2.3, 2.33, 2.33]}, "guest_off_its_site_Å": 0.22, "largest_move_of_a_host_atom_Å": 0.21, "the_cell's_moment_μB": 0, "highest_filled_orbital": {"eV": -0.17, "percent_on_the_guest": 18}, "lowest_empty_orbital": {"eV": 0.81, "percent_on_the_guest": 27}}, "0": {"nearest_atoms_Å": {"P": [2.31, 2.31, 2.35, 2.35]}, "guest_off_its_site_Å": 0.2, "largest_move_of_a_host_atom_Å": 0.21, "the_cell's_moment_μB": 1, "moment_on_the_guest_μB": 0.35, "highest_filled_orbital": {"eV": 0.2, "percent_on_the_guest": 23}, "lowest_empty_orbital": {"eV": 1.19, "percent_on_the_guest": 31}}, "-1": {"nearest_atoms_Å": {"P": [2.32, 2.32, 2.32, 2.32]}, "guest_off_its_site_Å": 0.01, "largest_move_of_a_host_atom_Å": 0.21, "the_cell's_moment_μB": 0, "highest_filled_orbital": {"eV": 0.43, "percent_on_the_guest": 27}, "lowest_empty_orbital": {"eV": 1.67, "percent_on_the_guest": 29}}, "-2": {"no_atom_moved_in_this_functional": true, "nearest_atoms_Å": {"P": [2.32, 2.32, 2.33, 2.33]}, "guest_off_its_site_Å": 0.02, "largest_move_of_a_host_atom_Å": 0.11, "the_cell's_moment_μB": 1, "moment_on_the_guest_μB": 0.4, "highest_filled_orbital": {"eV": 0.95, "percent_on_the_guest": 28}, "lowest_empty_orbital": {"eV": 1.91, "percent_on_the_guest": 33}}, "-3": {"nearest_atoms_Å": {"P": [2.3, 2.3, 2.31, 2.31]}, "guest_off_its_site_Å": 0.01, "largest_move_of_a_host_atom_Å": 0.11, "the_cell's_moment_μB": 0, "highest_filled_orbital": {"eV": 1.17, "percent_on_the_guest": 32}, "lowest_empty_orbital": {"eV": 2.73, "percent_on_the_guest": 2}}}}, "DD-RSH-CAM": {"moments_and_shares": "Hirshfeld's and Voronoi's, in our DFT code", "nearest_atoms_of_the_replaced_atom_Å": {"P": [2.35, 2.35, 2.35, 2.35]}, "by_charge": {"+1": {"nearest_atoms_Å": {"P": [2.3, 2.3, 2.33, 2.33]}, "guest_off_its_site_Å": 0.22, "largest_move_of_a_host_atom_Å": 0.22, "the_cell's_moment_μB": 0, "highest_filled_orbital": {"eV": -0.18, "percent_on_the_guest": 16}, "lowest_empty_orbital": {"eV": 0.97, "percent_on_the_guest": 26}}, "0": {"nearest_atoms_Å": {"P": [2.31, 2.31, 2.35, 2.35]}, "guest_off_its_site_Å": 0.21, "largest_move_of_a_host_atom_Å": 0.23, "the_cell's_moment_μB": 1, "moment_on_the_guest_μB": 0.36, "highest_filled_orbital": {"eV": 0.19, "percent_on_the_guest": 21}, "lowest_empty_orbital": {"eV": 1.37, "percent_on_the_guest": 30}}, "-1": {"nearest_atoms_Å": {"P": [2.32, 2.32, 2.32, 2.32]}, "guest_off_its_site_Å": 0.0, "largest_move_of_a_host_atom_Å": 0.22, "the_cell's_moment_μB": 0, "highest_filled_orbital": {"eV": 0.42, "percent_on_the_guest": 24}, "lowest_empty_orbital": {"eV": 1.85, "percent_on_the_guest": 28}}, "-2": {"nearest_atoms_Å": {"P": [2.32, 2.32, 2.33, 2.33]}, "guest_off_its_site_Å": 0.01, "largest_move_of_a_host_atom_Å": 0.11, "the_cell's_moment_μB": 1, "moment_on_the_guest_μB": 0.41, "highest_filled_orbital": {"eV": 0.95, "percent_on_the_guest": 26}, "lowest_empty_orbital": {"eV": 2.09, "percent_on_the_guest": 32}}, "-3": {"nearest_atoms_Å": {"P": [2.3, 2.3, 2.31, 2.31]}, "guest_off_its_site_Å": 0.01, "largest_move_of_a_host_atom_Å": 0.11, "the_cell's_moment_μB": 0, "highest_filled_orbital": {"eV": 1.18, "percent_on_the_guest": 30}, "lowest_empty_orbital": {"eV": 2.85, "percent_on_the_guest": 1}}}}}, "structure": {"host": {"relaxed_in": "r²SCAN", "relaxed_by": "our DFT code", "cell": {"a": 5.459}, "sites": [["Ga", "3c", 0, 0.5, 0.5], ["Al", "1a", 0, 0, 0], ["P", "4e", 0.25, 0.25, 0.25]], "starting_structure": "an ordered model of a disordered alloy, made by putting other elements into a structure from the Materials Project or the Crystallography Open Database and relaxing it with the learned potential PET-OMat"}, "defect_in_r²SCAN": {"supercell_vectors_Å": [[-5.459, -5.459, 5.459], [-5.459, 5.459, 5.459], [-5.459, 0.0, -10.919]], "the_16_nearest_atoms_from_the_guest_by_charge_Å": {"+2": [["P", 1.34, 1.38, 1.31], ["P", 1.42, -1.23, -1.37], ["P", -1.35, 1.38, -1.29], ["P", -1.42, -1.22, 1.38], ["Ga", 0.05, -2.63, 2.72], ["Ga", -0.05, -2.64, -2.71], ["Ga", -2.75, -2.65, -0.04], ["Ga", 2.76, -2.65, 0.04], ["Ga", -2.76, 0.01, -2.73], ["Ga", 2.75, 0.01, 2.73], ["Ga", 0.03, 2.78, -2.72], ["Ga", -0.03, 2.78, 2.72], ["Ga", 2.75, 2.8, -0.05], ["Ga", -2.76, 2.8, 0.05], ["Ga", 2.79, 0.11, -2.78], ["Ga", -2.78, 0.11, 2.78]], "+1, not settled": [["P", 1.48, -1.05, -1.42], ["P", -1.48, -1.05, 1.43], ["P", -1.33, 1.46, -1.26], ["P", 1.31, 1.46, 1.28], ["Ga", -0.02, -2.47, -2.7], ["Ga", 0.02, -2.47, 2.72], ["Ga", -2.75, -2.49, 0.0], ["Ga", 2.75, -2.5, 0.02], ["Ga", -2.74, 0.15, -2.71], ["Ga", 2.74, 0.15, 2.73], ["Ga", 0.02, 2.86, -2.68], ["Ga", -0.02, 2.86, 2.7], ["Ga", 2.72, 2.89, -0.03], ["Ga", -2.73, 2.89, 0.05], ["Ga", 2.83, 0.22, -2.81], ["Ga", -2.83, 0.22, 2.83]], "0, not settled": [["P", 1.46, -1.07, -1.44], ["P", -1.46, -1.06, 1.44], ["P", 1.34, 1.4, 1.35], ["P", -1.35, 1.4, -1.33], ["Ga", -0.01, -2.49, 2.72], ["Ga", 0.0, -2.49, -2.72], ["Ga", -2.73, -2.49, 0.01], ["Ga", 2.73, -2.49, 0.0], ["Ga", -2.76, 0.15, -2.75], ["Ga", 2.75, 0.14, 2.76], ["Ga", -0.01, 2.82, -2.69], ["Ga", 2.7, 2.82, 0.0], ["Ga", 0.0, 2.83, 2.7], ["Ga", -2.71, 2.83, 0.01], ["Ga", 2.82, 0.17, -2.82], ["Ga", -2.83, 0.18, 2.83]], "-1, not settled": [["P", 1.41, -1.2, -1.4], ["P", -1.41, -1.2, 1.41], ["P", 1.4, 1.19, 1.42], ["P", -1.41, 1.19, -1.41], ["Ga", 2.69, 2.62, 0.02], ["Ga", -0.03, 2.62, -2.7], ["Ga", -2.7, 2.62, -0.03], ["Ga", 0.02, 2.62, 2.7], ["Ga", -2.71, -2.63, 0.03], ["Ga", 2.71, -2.63, -0.02], ["Ga", 0.02, -2.64, -2.7], ["Ga", -0.03, -2.63, 2.7], ["Ga", 2.8, -0.01, 2.81], ["Ga", -2.8, -0.01, -2.81], ["Ga", 2.82, -0.03, -2.8], ["Ga", -2.83, -0.03, 2.8]], "-2": [["P", 1.37, -1.28, -1.37], ["P", -1.38, -1.27, 1.38], ["P", -1.38, 1.28, -1.38], ["P", 1.37, 1.28, 1.39], ["Ga", 2.69, 2.67, 0.04], ["Ga", -0.04, 2.67, -2.69], ["Ga", -2.7, 2.67, -0.04], ["Ga", 0.04, 2.67, 2.7], ["Ga", 2.7, -2.67, -0.05], ["Ga", -2.71, -2.67, 0.05], ["Ga", -0.05, -2.67, 2.71], ["Ga", 0.05, -2.67, -2.71], ["Ga", -2.75, 0.04, -2.76], ["Ga", 2.76, -0.05, -2.75], ["Ga", 2.75, 0.04, 2.76], ["Ga", -2.77, -0.05, 2.75]], "-3": [["P", 1.33, -1.34, -1.34], ["P", -1.33, -1.33, 1.33], ["P", 1.33, 1.33, 1.34], ["P", -1.33, 1.33, -1.34], ["Ga", 2.68, 2.71, 0.06], ["Ga", -2.69, 2.71, -0.06], ["Ga", 2.7, -0.07, -2.69], ["Ga", 0.04, 2.71, 2.69], ["Ga", -0.05, 2.71, -2.69], ["Ga", -2.71, -0.07, 2.69], ["Ga", 2.69, 0.06, 2.71], ["Ga", -2.7, 0.07, -2.7], ["Ga", 2.71, -2.71, -0.08], ["Ga", -0.08, -2.72, 2.71], ["Ga", -2.71, -2.72, 0.08], ["Ga", 0.07, -2.72, -2.72]]}}}, "notes": {"on all the methods": ["Charges from +3 to −3 were calculated, in a supercell of 48 atoms whose images lie 9.5 Å apart. There, at one mean-value k-point, away from Γ, VASP relaxed 74 defect structures with PBEsol, and then, with r²SCAN, the best at each charge that the defect held. A relaxation stops, often at its first step in the second functional, once it is predicted to gain under 4 meV more in the first or 8 meV in the second (16 after its first step), and that gain is counted. One that runs out of steps may have up to 50 meV left. The size correction (after Kumagai and Oba) uses a static permittivity of 10.9. Of the structures in PBEsol, 48 began from random distortions, at charges of +2, +1, 0, −1, −2 and −3. Where PBEsol left other forms near the best there, the lowest few were relaxed in r²SCAN too. That stage found no clearly lower state that is counted.", "Only the nearest neighbours are listed, so longer bonds may be left out.", "Every value leaves out spin–orbit coupling, which in r²SCAN narrows the host's gap by 0.02 eV (1%). It is strong in the 5d shell of Pt, so any level or spin that involves that shell is less sure.", "The host was relaxed with its symmetry kept. On a coarser k-mesh that both codes took, VASP's gap with the supercell's PAW files differs from our DFT code's in HSE06 by +0.000 eV (+0.0%), and in DD-RSH-CAM by +0.007 eV (+0.3%).", "DD-RSH-CAM's share of exact exchange comes from the electronic permittivity in r²SCAN, and wasn't made self-consistent. Fitted to the screening in the random-phase approximation on r²SCAN's bands, its inverse range is 1.25 Å⁻¹.", "The search can still miss a lower structure. In 91 settled defects of a random sample, twelve further random starting structures at each charge that they held lowered the least energy at some Fermi level by over 0.1 eV in 11, in r²SCAN's first supercell. The median of those falls was 0.4 eV (17% of the gap), and the largest 1.9 eV. Counting unstable charges too, 27 of 424 states fell by over 0.1 eV. This record's values include no such further random structures.", "To scale any error here, 0.1 eV is 4.4% of this crystal's gap in HSE06. The tests and other runs of ours that the methods' notes cite mostly used earlier builds of the programs."], "on r²SCAN": ["Aligned by the mean electrostatic potential, HSE06's valence-band top lies 0.26 eV below r²SCAN's, and its conduction-band bottom 0.14 eV above r²SCAN's, whose gap is 1.89 eV with the supercell's settings. Unless it is said below, a deep level stays put while those edges move, so its depth changes by that edge's shift.", "With r²SCAN, VASP also relaxed the states that are stable or nearly so in a larger supercell, of 96 atoms whose images lie 13.4 Å apart, and corrected them likewise. That changed their energies by −0.52 eV at +2, −0.36 eV at +1, +0.03 eV at 0, −0.01 eV at −1, −0.04 eV at −2 and −0.03 eV at −3. One more state was run in that cell, but at a charge of 0 in a form that isn't r²SCAN's stable one, not every run there finished and came to rest, so its energy is less sure. The results include those changes, while the structures and the relaxation that follows a capture are the first cell's. Any other charge takes the change of the nearest one that was repeated. Counting from the valence-band top, the first cell alone gave (+1/0) at 0.44 eV; (0/−1) at 1.03 eV; (−1/−2) at 1.69 eV; (−2/−3) at 2.16 eV. A still larger cell might move (+2/+1) and (+1/0) by up to as much again, either way.", "At a charge of +1, it has 4 P at 2.30 to 2.34 Å, where Al had 4 P at 2.36 Å. At a charge of 0, with one unpaired electron and 46% of the atoms' spin on one Pt, it has 4 P at 2.31 to 2.36 Å, where Al had 4 P at 2.36 Å. At a charge of +2, with one unpaired electron and 38% of the atoms' spin on one Pt, it has 4 P at 2.32 Å, where Al had 4 P at 2.36 Å. At a charge of −1, it has 4 P at 2.33 Å, where Al had 4 P at 2.36 Å. At a charge of −2, with one unpaired electron and 51% of the atoms' spin on one Pt, it has 4 P at 2.33 Å, where Al had 4 P at 2.36 Å.", "These energies put the crystal 3 meV per atom above its competing phases of other formulas, which is within the functional's error, so it is taken as level with them, which narrows the chemical potentials' range or fixes them.", "At a charge of 0 the defect can capture an electron from the conduction-band bottom, which frees 1.30 eV. The atoms then move, by 3.0 amu^½ Å in mass-weighted distance, and give 0.19 eV to phonons, so the emission peaks at 1.11 eV. Of that relaxation, 0.04 eV is the correction for the cell's size, mostly for the ions' polarisation beyond it. The motion and its forces are only those within the cell. By the forces that set off that motion, the phonons' mean energy is 28 meV, and so the Huang–Rhys factor is 7.0. That makes the band 0.17 eV wide at half its height in the cold, and 0.25 eV at 300 K. The two states' parabolas cross 1.6 eV up, which is the classical barrier to capture without light. Any error in HSE06's gap passes into these energies. Stiff modes rule the phonons' mean energy, so the Huang–Rhys factor is a lower bound. This isn't the light of a transition within Pt's own d or f shells, which wasn't calculated. In our tests of an earlier version of this method in GaN, emission peaks were 0.15 to 0.9 eV too low, or 4 to 26% of its gap.", "Where Pt has a partly filled d or f shell, its levels are less sure, since r²SCAN misplaces such a shell. The spin isn't settled, since in the first supercell, with two unpaired electrons the charge of +1 lies only about 0.07 eV higher than with none; and with three unpaired electrons the charge of 0 lies only about 0.02 eV higher than with one; and with two unpaired electrons the charge of −1 lies only about 0.01 eV higher than with none. That near the valence-band top, and at so high a charge, (+2/+1) may not lie in the gap at all, given the error of the correction for the cell's size. That near the conduction-band bottom, and at so high a charge, (−2/−3) may not lie in the gap at all, given the error of the correction for the cell's size. No sure result came of the search for a distortion that traps a hole at a charge of −1, so a lower state at a charge of 0 may have been missed.", "At a charge of +3, where it isn't stable, the last carriers may be the band's own, which only so small a cell holds near the defect. The level (+2/+1) lies inside r²SCAN's own valence band, and would leave the gap if it moved with that edge to HSE06's. The level (−2/−3) lies inside r²SCAN's own conduction band, and would leave the gap if it moved with that edge to HSE06's. The charge 0 is stable by only 0.08 eV, which is within this method's error, so it may not be stable at all. Its structure at a charge of −3 isn't described here, and may differ by bonds that are broken or made.", "The chemical potentials rest on energies at 0 K in r²SCAN, by our DFT code, of the elements, the host and any competing phases, each relaxed within its symmetry and searched for lower magnetic states in small cells. Those phases were picked from lists of known and predicted crystals by earlier calculations and learned potentials' estimates, so one may have been missed. Unmeasured cells that seem to be only the host with a little of the guest weren't counted."], "on HSE06": ["Our DFT code then relaxed the perfect cell and eleven of the defect's structures in HSE06, on the same lattice. The perfect cell's atoms hardly moved. The valence-band top and the gap of 2.29 eV are HSE06's by our DFT code for the crystal's own cell, whose atoms were relaxed likewise, but on a k-mesh and with its symmetry kept. That hardly changed the gap.", "At each structure's end our DFT code searched for a lower electronic state, with the net spin free. The atoms were held in that search, so it can miss a state that is lower only once they have moved. For the states that count it found none more than 0.03 eV lower.", "With r²SCAN, VASP also relaxed the states that are stable or nearly so in a larger supercell, of 96 atoms whose images lie 13.4 Å apart, and corrected them likewise. That changed their energies by −0.52 eV at +2, −0.36 eV at +1, +0.03 eV at 0, −0.01 eV at −1, −0.04 eV at −2 and −0.03 eV at −3. One more state was run in that cell, but at a charge of 0 in a form that isn't r²SCAN's stable one, not every run there finished and came to rest, so its energy is less sure. HSE06 wasn't run in that cell, and its energies at those charges are given the same changes. A still larger cell might move a level by up to as much again, either way. Any other charge takes the change of the nearest one that was repeated.", "As the Fermi level rises through the gap, the defect's charge goes from +1 to 0, then −1, then −2, then −3. (+1/0) lies 0.75 eV above the valence-band top and 1.54 eV below the conduction-band bottom. (0/−1) lies 0.91 eV above the valence-band top and 1.38 eV below the conduction-band bottom. (−1/−2) lies 1.68 eV above the valence-band top and 0.61 eV below the conduction-band bottom. (−2/−3) lies 2.21 eV above the valence-band top and 0.08 eV below the conduction-band bottom.", "Counting from the valence-band top, the study from r²SCAN's energies, in the same gap, has (+2/+1) at 0.07 eV; (+1/0) at 0.83 eV; (0/−1) at 0.98 eV; (−1/−2) at 1.65 eV; (−2/−3) at 2.17 eV.", "At a charge of +1, it has 4 P at 2.30 to 2.33 Å, where Al had 4 P at 2.36 Å. At a charge of 0, with one unpaired electron and 35% of the atoms' spin on one Pt, it has 4 P at 2.31 to 2.35 Å, where Al had 4 P at 2.36 Å. At a charge of −1, it has 4 P at 2.32 Å, where Al had 4 P at 2.36 Å. At a charge of −2, with one unpaired electron and 39% of the atoms' spin on one Pt, it has 4 P at 2.33 Å, where Al had 4 P at 2.36 Å. At a charge of −3, it has 4 P at 2.31 Å, where Al had 4 P at 2.36 Å.", "The defect's own relaxation in HSE06 gained 0.01 eV at +3, 0.01 eV at +2, 0.01 eV at +1, 0.01 eV at 0, 0.01 eV at −1, 0.00 eV at −2 and 0.00 eV at −3.", "At a charge of 0 the defect can capture an electron from the conduction-band bottom, which frees 1.38 eV. The atoms then move, by 3.4 amu^½ Å in mass-weighted distance, and give 0.21 eV to phonons, so the emission peaks at 1.17 eV. Of that relaxation, 0.04 eV is the correction for the cell's size, mostly for the ions' polarisation beyond it. The motion and its forces are only those within the cell. By the forces that set off that motion, the phonons' mean energy is 30 meV, and so the Huang–Rhys factor is 7.1. That makes the band 0.19 eV wide at half its height in the cold, and 0.26 eV at 300 K. The two states' parabolas cross 1.6 eV up, which is the classical barrier to capture without light. Any error in HSE06's gap passes into these energies. Stiff modes rule the phonons' mean energy, so the Huang–Rhys factor is a lower bound. This isn't the light of a transition within Pt's own d or f shells, which wasn't calculated. This hybrid's light, as it's calculated here, wasn't checked against measurement.", "Where Pt has a partly filled d or f shell, its levels are less sure, since its starting structures and spins come from semilocal functionals, and a hybrid too can misplace such a shell. That near the conduction-band bottom, and at so high a charge, (−2/−3) may not lie in the gap at all, given the error of the correction for the cell's size. No sure result came of the search for a distortion that traps a hole at a charge of −1, so a lower state at a charge of 0 may have been missed.", "The charge 0 is stable by only 0.08 eV, which is within this method's error, so it may not be stable at all."], "on DD-RSH-CAM": ["Our DFT code then relaxed the perfect cell and eleven of the defect's structures in DD-RSH-CAM, on the same lattice. The perfect cell's atoms moved by up to 0.01 Å, which gained 0.01 eV, and the defect's structures were given the same moves beforehand. The valence-band top and the gap of 2.38 eV are DD-RSH-CAM's by our DFT code for the crystal's own cell, whose atoms were relaxed likewise, but on a k-mesh and with its symmetry kept. That widened the gap by 0.01 eV. DD-RSH-CAM's share of exact exchange falls from 100% at short range to 11% at long range, which is the inverse of the crystal's electronic permittivity, and is half way between at 0.4 Å.", "At each structure's end our DFT code searched for a lower electronic state, with the net spin free. The atoms were held in that search, so it can miss a state that is lower only once they have moved. For the states that count it found none more than 0.03 eV lower.", "With r²SCAN, VASP also relaxed the states that are stable or nearly so in a larger supercell, of 96 atoms whose images lie 13.4 Å apart, and corrected them likewise. That changed their energies by −0.52 eV at +2, −0.36 eV at +1, +0.03 eV at 0, −0.01 eV at −1, −0.04 eV at −2 and −0.03 eV at −3. One more state was run in that cell, but at a charge of 0 in a form that isn't r²SCAN's stable one, not every run there finished and came to rest, so its energy is less sure. DD-RSH-CAM wasn't run in that cell, and its energies at those charges are given the same changes. A still larger cell might move a level by up to as much again, either way. Any other charge takes the change of the nearest one that was repeated.", "As the Fermi level rises through the gap, the defect's charge goes from +1 to 0, then −1, then −2, then −3. (+1/0) lies 0.83 eV above the valence-band top and 1.55 eV below the conduction-band bottom. (0/−1) lies 1.00 eV above the valence-band top and 1.38 eV below the conduction-band bottom. (−1/−2) lies 1.75 eV above the valence-band top and 0.62 eV below the conduction-band bottom. (−2/−3) lies 2.30 eV above the valence-band top and 0.07 eV below the conduction-band bottom.", "Counting from the valence-band top, the study from r²SCAN's energies, in HSE06's gap of 2.3 eV, has (+2/+1) at 0.07 eV; (+1/0) at 0.83 eV; (0/−1) at 0.98 eV; (−1/−2) at 1.65 eV; (−2/−3) at 2.17 eV. That puts (+2/+1) 2.21 eV, (+1/0) 1.46 eV, (0/−1) 1.30 eV, (−1/−2) 0.63 eV and (−2/−3) 0.11 eV below HSE06's conduction-band bottom.", "At a charge of +1, it has 4 P at 2.30 to 2.33 Å, where Al had 4 P at 2.35 Å. At a charge of 0, with one unpaired electron and 36% of the atoms' spin on one Pt, it has 4 P at 2.31 to 2.35 Å, where Al had 4 P at 2.35 Å. At a charge of −1, it has 4 P at 2.32 Å, where Al had 4 P at 2.35 Å. At a charge of −2, with one unpaired electron and 40% of the atoms' spin on one Pt, it has 4 P at 2.33 Å, where Al had 4 P at 2.35 Å. At a charge of −3, it has 4 P at 2.31 Å, where Al had 4 P at 2.35 Å.", "The defect's own relaxation in DD-RSH-CAM gained 0.01 eV at +3, 0.01 eV at +2, 0.02 eV at +1, 0.01 eV at 0, 0.01 eV at −1, 0.01 eV at −2 and 0.01 eV at −3.", "At a charge of 0 the defect can capture an electron from the conduction-band bottom, which frees 1.38 eV. The atoms then move, by 3.7 amu^½ Å in mass-weighted distance, and give 0.21 eV to phonons, so the emission peaks at 1.16 eV. Of that relaxation, 0.04 eV is the correction for the cell's size, mostly for the ions' polarisation beyond it. The motion and its forces are only those within the cell. By the forces that set off that motion, the phonons' mean energy is 30 meV, and so the Huang–Rhys factor is 7.1. That makes the band 0.19 eV wide at half its height in the cold, and 0.26 eV at 300 K. The two states' parabolas cross 1.6 eV up, which is the classical barrier to capture without light. Any error in DD-RSH-CAM's gap passes into these energies. Stiff modes rule the phonons' mean energy, so the Huang–Rhys factor is a lower bound. This isn't the light of a transition within Pt's own d or f shells, which wasn't calculated. This hybrid's light, as it's calculated here, wasn't checked against measurement.", "Where Pt has a partly filled d or f shell, its levels are less sure, since its starting structures and spins come from semilocal functionals, and a hybrid too can misplace such a shell. That near the conduction-band bottom, and at so high a charge, (−2/−3) may not lie in the gap at all, given the error of the correction for the cell's size. No sure result came of the search for a distortion that traps a hole at a charge of −1, so a lower state at a charge of 0 may have been missed.", "The charge 0 is stable by only 0.09 eV, which is within this method's error, so it may not be stable at all."]}, "run_times": ["HSE06 single point, with a search for lower states, in our DFT code, 2 runs (48 atoms): 54 to 89 s each on 8 vCPUs (AMD EPYC, Intel Xeon).", "HSE06 relaxation, with a search for lower states, in our DFT code, 12 runs (48 atoms): 38 to 759 s each on 8 vCPUs (AMD EPYC, Intel Xeon).", "HSE06 band edges of the host in our DFT code, 2 runs (8 atoms): 6 to 7 s each on 16 vCPUs (AMD EPYC, Intel Xeon).", "HSE06 relaxation of the host's own cell in our DFT code (8 atoms): 9 s on 8 vCPUs (AMD EPYC).", "DD-RSH-CAM single point, with a search for lower states, in our DFT code, 2 runs (48 atoms): 60 to 272 s each on 8 vCPUs (AMD EPYC, Intel Xeon).", "DD-RSH-CAM relaxation, with a search for lower states, in our DFT code, 12 runs (48 atoms): 170 to 543 s each on 8 vCPUs (AMD EPYC, Intel Xeon).", "DD-RSH-CAM band edges of the host in our DFT code, 2 runs (8 atoms): 9 s each on 16 vCPUs (AMD EPYC).", "DD-RSH-CAM relaxation of the host's own cell in our DFT code (8 atoms): 35 s on 8 vCPUs (Intel Xeon).", "HSE06 single point of a reference in our DFT code, 2 runs (1 atoms): 9 s each on 8 vCPUs (AMD EPYC).", "r²SCAN single point, with a search for lower states, in our DFT code, 7 runs (48 atoms): 30 to 181 s each on 8 vCPUs (AMD EPYC, Intel Xeon).", "r²SCAN single point of a reference in our DFT code, 2 runs (1 atoms): 3 s each on 8 vCPUs (AMD EPYC).", "G₀W₀ of the host in our DFT code (8 atoms): 22 s on 16 vCPUs (Intel Xeon).", "G₀W₀ of a doped supercell in our DFT code, 3 runs (48 atoms): 119 to 146 s each on 16 vCPUs (Intel Xeon)."]}